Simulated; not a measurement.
{"material": "amorphous Zr₀.₆Al₀.₄O₁.₈ on Si", "family": "amorphous insulators on silicon, germanium and other cubic channels", "design": {"channel": "Si", "host": "Zr", "guest": "Al", "share": 0.4, "nitrogen": 0}, "what": "one periodic stack of amorphous Zr₀.₆Al₀.₄O₁.₈ and Si(001), with two interfaces", "formula": "Al16Zr24O88Si88", "method": "A stack is periodic, with two abrupt interfaces on Si(001), and has no native oxide, interlayer, hydrogen or fixed charge. The insulator has just enough extra anions to take the electrons of the faces' cut bonds. The insulator was melted and quenched between the faces by the learned potential PET-MAD, with every mass set to 25 u, under restraints that keep the channel whole, its back bonds free of anions, the anions apart and the film unpolarised. Then r²SCAN relaxed it for up to about eight steps at one k-point, with the channel's inner planes held, and lined up the two sides by the potentials at their atoms. The insulator's edges are medians over 6 cells of the glass alone, which PET-MAD quenched and r²SCAN relaxed. They are from PBE0 with 1/ε∞ of exact exchange, in one snapshot of PET-MAD's zero-point and 300 K vibrations. The channel's edges are HSE06's at r²SCAN's lattice, with the valence edge raised as spin–orbit coupling raises r²SCAN's. The code is our DFT code, but for the channel's lattice and spin–orbit shift and the glass's ε∞, which are VASP's.", "check_against_measurements": {"summary": "This method failed its check, against internal photoemission from one group on 12 channels and photoemission from seven groups on silicon. Between channels, a change in the insulator's conduction edge over the channel's valence edge was 0.68 eV off (root mean square), where 0.5 was allowed and predicting no change gives 0.70. A change of insulator was 0.69 eV off for electrons, against 0.64, and 0.87 for holes, against 0.92. Without silica, both were about twice as far off as predicting no change. Against internal photoemission, the conduction edges of insulators other than silica lay 0.5 eV too low on silicon, on average, and 0.5 eV too high on germanium. Barriers for holes were 0.7 eV too high on average, and Al₂O₃'s and HfO₂'s on silicon 0.9 to 2.3 eV too high. Nine of the alloy channels weren't compared, SiGe among them. The channel's gap, which the barrier for electrons subtracts, is unchecked, as are the density, the permittivity and the bonds.", "properties": {}}, "caveats": ["The potential feels no long-range field, and it sets where the ions near the interface end up, and so the interface's dipole. Melting eight pairs again in r²SCAN moved their mean barriers by up to 0.7 eV, and the standard errors leave that out.", "A stack has a gap if r²SCAN gives it over 0.3 eV at its one k-point. The others are averaged in, and the mean is unsound if they are the majority.", "By our own rule, a cell is partly crystallised if its cations' strongest Bragg peak is over half a perfect crystal's. Glassy ones have 0.15 to 0.4 of it, and some lie between.", "The hybrid's gaps of these glasses can miss those of real films by about 2 eV either way. Silica's is 9.9 eV against a measured 8.9 (Afanas'ev and Stesmans, 2000)."], "why_null": "On silicon, melts by this potential put the conduction edges of Al₂O₃, AlN and ZrO₂ 0.9 to 1.7 eV below those from internal photoemission, so such melts' barriers are left null where the cations are mostly Al or mostly Zr.", "against_photoemission": "This very pair wasn't compared. In the check's ZrO₂ on Si, the insulator's conduction edge over the channel's valence edge is 0.57 eV below the median of 3 series of measurements (whose values span 1.0 eV), and the barrier for holes is 0.30 eV above the median of 3 series of measurements (whose values span 0.6 eV). This design may miss by another amount.", "this_stack": {"electron_barrier_ev": null, "hole_barrier_ev": null, "r2scan_gap_at_one_k_point_ev": 1.015}, "mean_of_all_stacks": {"electron_barrier_ev": null, "hole_barrier_ev": null, "percent_with_a_gap": 100.0}, "partly_crystallised": false, "strongest_bragg_peak_of_the_cations": 0.236, "mean_atom_of_the_channel_faces": {"bonds_to_insulator_anions": 2.062, "bonds_to_insulator_cations": 0.0, "bonds_along_the_face": 0.0, "share_with_under_four_bonds": 0.0}, "largest_force_left_ev_angstrom": 0.158, "quench_ps": 13.8, "structure_from_learned_potential": {"lattice_angstrom": [[10.88, 0.0, 0.0], [0.0, 10.88, 0.0], [0.0, 0.0, 29.706]], "sites_fractional": [["Si", 0.9703, 0.9691, 0.4582], ["Si", 0.262, 0.2723, 0.4532], ["Si", 0.992, 0.472, 0.4625], ["Si", 0.2586, 0.7911, 0.4643], ["Si", 0.4739, 0.9935, 0.4633], ["Si", 0.7675, 0.2769, 0.4633], ["Si", 0.4567, 0.4843, 0.4565], ["Si", 0.7625, 0.7645, 0.4593], ["Si", 0.1217, 0.3778, 0.4091], ["Si", 0.3755, 0.1277, 0.4118], ["Si", 0.1212, 0.8791, 0.4118], ["Si", 0.356, 0.6336, 0.4147], ["Si", 0.6188, 0.379, 0.4162], ["Si", 0.8676, 0.1257, 0.4167], ["Si", 0.6177, 0.8781, 0.4165], ["Si", 0.8792, 0.6216, 0.4167], ["Si", 0.9961, 0.2451, 0.3674], ["Si", 0.249, 0.0029, 0.3664], ["Si", 0.9997, 0.746, 0.3676], ["Si", 0.2462, 0.5044, 0.3655], ["Si", 0.5036, 0.2507, 0.3671], ["Si", 0.7451, 0.0, 0.3687], ["Si", 0.4964, 0.7495, 0.369], ["Si", 0.7495, 0.5009, 0.369], ["Si", 0.125, 0.125, 0.3205], ["Si", 0.375, 0.375, 0.3205], ["Si", 0.125, 0.625, 0.3205], ["Si", 0.375, 0.875, 0.3205], ["Si", 0.625, 0.125, 0.3205], ["Si", 0.875, 0.375, 0.3205], ["Si", 0.625, 0.625, 0.3205], ["Si", 0.875, 0.875, 0.3205], ["Si", 0.0, 0.0, 0.2747], ["Si", 0.25, 0.25, 0.2747], ["Si", 0.0, 0.5, 0.2747], ["Si", 0.25, 0.75, 0.2747], ["Si", 0.5, 0.0, 0.2747], ["Si", 0.75, 0.25, 0.2747], ["Si", 0.5, 0.5, 0.2747], ["Si", 0.75, 0.75, 0.2747], ["Si", 0.125, 0.375, 0.2289], ["Si", 0.375, 0.125, 0.2289], ["Si", 0.125, 0.875, 0.2289], ["Si", 0.375, 0.625, 0.2289], ["Si", 0.625, 0.375, 0.2289], ["Si", 0.875, 0.125, 0.2289], ["Si", 0.625, 0.875, 0.2289], ["Si", 0.875, 0.625, 0.2289], ["Si", 0.0, 0.25, 0.1831], ["Si", 0.25, 0.0, 0.1831], ["Si", 0.0, 0.75, 0.1831], ["Si", 0.25, 0.5, 0.1831], ["Si", 0.5, 0.25, 0.1831], ["Si", 0.75, 0.0, 0.1831], ["Si", 0.5, 0.75, 0.1831], ["Si", 0.75, 0.5, 0.1831], ["Si", 0.125, 0.125, 0.1373], ["Si", 0.375, 0.375, 0.1373], ["Si", 0.125, 0.625, 0.1373], ["Si", 0.375, 0.875, 0.1373], ["Si", 0.625, 0.125, 0.1373], ["Si", 0.875, 0.375, 0.1373], ["Si", 0.625, 0.625, 0.1373], ["Si", 0.875, 0.875, 0.1373], ["Si", 0.0081, 0.9949, 0.0906], ["Si", 0.2584, 0.2432, 0.0884], ["Si", 0.0047, 0.4957, 0.0906], ["Si", 0.2498, 0.7499, 0.0927], ["Si", 0.5045, 0.999, 0.0912], ["Si", 0.7577, 0.2426, 0.0937], ["Si", 0.5044, 0.4976, 0.091], ["Si", 0.7521, 0.7466, 0.0896], ["Si", 0.1317, 0.3697, 0.0437], ["Si", 0.392, 0.1197, 0.0406], ["Si", 0.1322, 0.8686, 0.0428], ["Si", 0.3765, 0.6289, 0.0481], ["Si", 0.6438, 0.3737, 0.0498], ["Si", 0.8811, 0.1203, 0.0471], ["Si", 0.634, 0.8836, 0.0444], ["Si", 0.8815, 0.6202, 0.0438], ["Si", 0.9868, 0.2559, 0.0005], ["Si", 0.2841, 0.966, 0.9973], ["Si", 0.9966, 0.7507, 0.9966], ["Si", 0.2272, 0.5314, 0.0038], ["Si", 0.5334, 0.2541, 0.0008], ["Si", 0.7925, 0.9758, 0.9969], ["Si", 0.4893, 0.7701, 0.0049], ["Si", 0.785, 0.4665, 0.9995], ["O", 0.0948, 0.2089, 0.8445], ["Zr", 0.4912, 0.6239, 0.7447], ["O", 0.6842, 0.7366, 0.5998], ["Zr", 0.5599, 0.2088, 0.5521], ["Zr", 0.4134, 0.4988, 0.8438], ["Al", 0.0835, 0.1426, 0.529], ["Al", 0.3669, 0.3694, 0.7084], ["O", 0.1214, 0.8504, 0.7778], ["O", 0.6112, 0.4666, 0.6368], ["O", 0.0633, 0.4923, 0.5096], ["Zr", 0.2026, 0.7247, 0.8209], ["O", 0.6792, 0.9899, 0.7602], ["O", 0.0081, 0.4532, 0.6989], ["O", 0.3407, 0.2185, 0.7331], ["O", 0.3609, 0.3743, 0.475], ["Al", 0.1216, 0.5283, 0.731], ["Al", 0.1056, 0.4505, 0.564], ["Zr", 0.0057, 0.0227, 0.8064], ["O", 0.8303, 0.2396, 0.8844], ["O", 0.2327, 0.9934, 0.946], ["O", 0.0272, 0.1764, 0.9564], ["O", 0.0545, 0.9645, 0.8701], ["O", 0.6326, 0.2858, 0.8135], ["Zr", 0.2177, 0.0351, 0.7073], ["O", 0.1823, 0.775, 0.5115], ["O", 0.7587, 0.4797, 0.5528], ["O", 0.9777, 0.4504, 0.5987], ["O", 0.2458, 0.2642, 0.9262], ["O", 0.9117, 0.9486, 0.7528], ["O", 0.4294, 0.681, 0.683], ["Zr", 0.6561, 0.3201, 0.6713], ["O", 0.5427, 0.5974, 0.8829], ["O", 0.0168, 0.4606, 0.8906], ["Al", 0.6499, 0.6272, 0.9285], ["Al", 0.9188, 0.4918, 0.6508], ["O", 0.3609, 0.3278, 0.8172], ["O", 0.9203, 0.7095, 0.7413], ["O", 0.081, 0.9117, 0.6909], ["O", 0.2203, 0.5504, 0.5879], ["O", 0.3568, 0.6326, 0.793], ["O", 0.4349, 0.3587, 0.9863], ["Zr", 0.7175, 0.1041, 0.8107], ["Zr", 0.4718, 0.2036, 0.8555], ["O", 0.169, 0.0608, 0.5714], ["Al", 0.3534, 0.3726, 0.9379], ["O", 0.3881, 0.9757, 0.7313], ["O", 0.4917, 0.0839, 0.7966], ["O", 0.9672, 0.2299, 0.5517], ["Zr", 0.6201, 0.7277, 0.8419], ["Zr", 0.6227, 0.592, 0.5458], ["Al", 0.4723, 0.121, 0.7376], ["O", 0.4971, 0.5709, 0.498], ["O", 0.62, 0.2038, 0.96], ["O", 0.8355, 0.9756, 0.841], ["O", 0.7453, 0.7332, 0.8963], ["O", 0.2273, 0.1364, 0.6564], ["O", 0.9963, 0.7459, 0.9381], ["O", 0.654, 0.6829, 0.7143], ["O", 0.2356, 0.8184, 0.6113], ["Zr", 0.146, 0.1307, 0.9086], ["Zr", 0.9199, 0.2946, 0.7265], ["O", 0.7834, 0.7379, 0.8068], ["O", 0.0011, 0.7069, 0.8499], ["Zr", 0.2045, 0.2767, 0.785], ["O", 0.4063, 0.2129, 0.5917], ["O", 0.9475, 0.1414, 0.6932], ["O", 0.2675, 0.5073, 0.9495], ["Zr", 0.7575, 0.8242, 0.7438], ["O", 0.7075, 0.7086, 0.5052], ["Al", 0.695, 0.4207, 0.789], ["Zr", 0.1184, 0.6006, 0.9128], ["Zr", 0.9431, 0.3408, 0.8483], ["Al", 0.9225, 0.636, 0.7981], ["O", 0.5047, 0.4438, 0.7237], ["O", 0.371, 0.8878, 0.4769], ["O", 0.8369, 0.3467, 0.6548], ["O", 0.8422, 0.4822, 0.811], ["O", 0.0296, 0.0, 0.5081], ["O", 0.1871, 0.205, 0.4924], ["Zr", 0.8315, 0.3246, 0.5756], ["Zr", 0.6019, 0.6412, 0.6485], ["O", 0.2447, 0.4286, 0.7408], ["O", 0.3421, 0.0823, 0.8749], ["O", 0.0866, 0.6006, 0.7826], ["O", 0.2461, 0.5454, 0.8616], ["O", 0.6236, 0.1082, 0.874], ["O", 0.5591, 0.6966, 0.9668], ["Al", 0.725, 0.1518, 0.9188], ["O", 0.5174, 0.0694, 0.508], ["O", 0.7235, 0.242, 0.515], ["O", 0.5886, 0.5459, 0.8008], ["O", 0.5253, 0.3881, 0.5513], ["O", 0.8875, 0.8623, 0.9956], ["O", 0.8797, 0.3741, 0.4722], ["O", 0.3258, 0.876, 0.8229], ["O", 0.5217, 0.8558, 0.8749], ["Al", 0.0654, 0.7764, 0.7277], ["O", 0.8227, 0.8779, 0.6729], ["O", 0.3453, 0.4147, 0.6535], ["O", 0.0397, 0.3535, 0.7779], ["O", 0.8862, 0.3607, 0.9859], ["O", 0.68, 0.2275, 0.6052], ["O", 0.1601, 0.6626, 0.6973], ["O", 0.545, 0.7968, 0.7808], ["Al", 0.2505, 0.1763, 0.6002], ["O", 0.8364, 0.626, 0.6508], ["Zr", 0.9062, 0.8374, 0.8856], ["Zr", 0.2865, 0.6649, 0.6361], ["Al", 0.931, 0.9837, 0.6946], ["O", 0.7862, 0.0163, 0.9433], ["O", 0.228, 0.7604, 0.8903], ["Al", 0.443, 0.9237, 0.7864], ["O", 0.1148, 0.6242, 0.9859], ["O", 0.8812, 0.1832, 0.7902], ["O", 0.7316, 0.5101, 0.9515], ["O", 0.962, 0.818, 0.5913], ["O", 0.4556, 0.6116, 0.5983], ["O", 0.1389, 0.109, 0.763], ["O", 0.204, 0.3211, 0.5762], ["Al", 0.8371, 0.7711, 0.6243], ["Zr", 0.3536, 0.8995, 0.8928], ["O", 0.458, 0.3655, 0.8926], ["Zr", 0.1144, 0.8733, 0.5629], ["Zr", 0.3725, 0.4192, 0.5884], ["O", 0.7466, 0.3632, 0.7351], ["O", 0.3907, 0.8646, 0.9774], ["O", 0.5681, 0.1808, 0.6984], ["O", 0.8671, 0.8674, 0.4723]]}, "structure_after_r2scan": {"lattice_angstrom": [[10.88, 0.0, 0.0], [0.0, 10.88, 0.0], [0.0, 0.0, 29.706]], "sites_fractional": [["Si", 0.9732, 0.9756, 0.4586], ["Si", 0.2644, 0.2654, 0.4523], ["Si", 0.9952, 0.4648, 0.4634], ["Si", 0.2536, 0.7877, 0.4626], ["Si", 0.4733, 0.9822, 0.459], ["Si", 0.7669, 0.2781, 0.4625], ["Si", 0.4587, 0.4817, 0.4544], ["Si", 0.769, 0.7674, 0.4573], ["Si", 0.1203, 0.3705, 0.4094], ["Si", 0.3768, 0.1233, 0.4106], ["Si", 0.1201, 0.882, 0.4115], ["Si", 0.3547, 0.6322, 0.4146], ["Si", 0.6202, 0.3789, 0.4152], ["Si", 0.8683, 0.1282, 0.4166], ["Si", 0.6203, 0.8733, 0.4145], ["Si", 0.8848, 0.6196, 0.418], ["Si", 0.9948, 0.2441, 0.3663], ["Si", 0.2488, 0.0017, 0.3654], ["Si", 0.0002, 0.7464, 0.3675], ["Si", 0.2445, 0.5015, 0.3659], ["Si", 0.5038, 0.2499, 0.3665], ["Si", 0.7462, 0.0004, 0.3682], ["Si", 0.4949, 0.7472, 0.3681], ["Si", 0.7523, 0.5015, 0.369], ["Si", 0.125, 0.125, 0.3205], ["Si", 0.375, 0.375, 0.3205], ["Si", 0.125, 0.625, 0.3205], ["Si", 0.375, 0.875, 0.3205], ["Si", 0.625, 0.125, 0.3205], ["Si", 0.875, 0.375, 0.3205], ["Si", 0.625, 0.625, 0.3205], ["Si", 0.875, 0.875, 0.3205], ["Si", 0.0, 0.0, 0.2747], ["Si", 0.25, 0.25, 0.2747], ["Si", 0.0, 0.5, 0.2747], ["Si", 0.25, 0.75, 0.2747], ["Si", 0.5, 0.0, 0.2747], ["Si", 0.75, 0.25, 0.2747], ["Si", 0.5, 0.5, 0.2747], ["Si", 0.75, 0.75, 0.2747], ["Si", 0.125, 0.375, 0.2289], ["Si", 0.375, 0.125, 0.2289], ["Si", 0.125, 0.875, 0.2289], ["Si", 0.375, 0.625, 0.2289], ["Si", 0.625, 0.375, 0.2289], ["Si", 0.875, 0.125, 0.2289], ["Si", 0.625, 0.875, 0.2289], ["Si", 0.875, 0.625, 0.2289], ["Si", 0.0, 0.25, 0.1831], ["Si", 0.25, 0.0, 0.1831], ["Si", 0.0, 0.75, 0.1831], ["Si", 0.25, 0.5, 0.1831], ["Si", 0.5, 0.25, 0.1831], ["Si", 0.75, 0.0, 0.1831], ["Si", 0.5, 0.75, 0.1831], ["Si", 0.75, 0.5, 0.1831], ["Si", 0.125, 0.125, 0.1373], ["Si", 0.375, 0.375, 0.1373], ["Si", 0.125, 0.625, 0.1373], ["Si", 0.375, 0.875, 0.1373], ["Si", 0.625, 0.125, 0.1373], ["Si", 0.875, 0.375, 0.1373], ["Si", 0.625, 0.625, 0.1373], ["Si", 0.875, 0.875, 0.1373], ["Si", 0.0053, 0.9968, 0.0901], ["Si", 0.255, 0.2451, 0.0894], ["Si", 0.9998, 0.5015, 0.0907], ["Si", 0.2472, 0.7511, 0.0917], ["Si", 0.5041, 0.9998, 0.0907], ["Si", 0.7562, 0.2434, 0.0927], ["Si", 0.5021, 0.5003, 0.0916], ["Si", 0.7503, 0.7489, 0.0895], ["Si", 0.1273, 0.3741, 0.0456], ["Si", 0.3841, 0.1204, 0.0416], ["Si", 0.124, 0.8686, 0.0414], ["Si", 0.3755, 0.6293, 0.0468], ["Si", 0.6393, 0.3771, 0.0502], ["Si", 0.881, 0.1213, 0.0444], ["Si", 0.6346, 0.8842, 0.0428], ["Si", 0.8755, 0.6249, 0.0421], ["Si", 0.9846, 0.2676, 0.0005], ["Si", 0.276, 0.9686, 0.998], ["Si", 0.9935, 0.7478, 0.9926], ["Si", 0.2232, 0.5301, 0.0045], ["Si", 0.5206, 0.2592, 0.0041], ["Si", 0.7904, 0.9786, 0.9935], ["Si", 0.4847, 0.7742, 0.004], ["Si", 0.7761, 0.4707, 0.999], ["O", 0.0727, 0.2106, 0.845], ["Zr", 0.4753, 0.6372, 0.7427], ["O", 0.6671, 0.7293, 0.6037], ["Zr", 0.5593, 0.1813, 0.5505], ["Zr", 0.4091, 0.4991, 0.8396], ["Al", 0.0996, 0.1388, 0.5328], ["Al", 0.3574, 0.3721, 0.7133], ["O", 0.1604, 0.8216, 0.7567], ["O", 0.5698, 0.4149, 0.6447], ["O", 0.0748, 0.4733, 0.5093], ["Zr", 0.1869, 0.7196, 0.8168], ["O", 0.6691, 0.9929, 0.7646], ["O", 0.9872, 0.4412, 0.6982], ["O", 0.334, 0.2205, 0.7372], ["O", 0.3615, 0.3728, 0.4691], ["Al", 0.1003, 0.5131, 0.7313], ["Al", 0.1096, 0.4113, 0.5635], ["Zr", 0.9686, 0.0425, 0.8116], ["O", 0.808, 0.2486, 0.8837], ["O", 0.2236, 0.9961, 0.9463], ["O", 0.042, 0.2042, 0.9548], ["O", 0.0344, 0.9806, 0.8758], ["O", 0.6182, 0.2947, 0.81], ["Zr", 0.2071, 0.9939, 0.7177], ["O", 0.1758, 0.7736, 0.51], ["O", 0.7337, 0.4798, 0.5618], ["O", 0.9819, 0.4543, 0.5963], ["O", 0.2849, 0.2479, 0.9144], ["O", 0.906, 0.9517, 0.7562], ["O", 0.4241, 0.6635, 0.6778], ["Zr", 0.6593, 0.2689, 0.6626], ["O", 0.5282, 0.611, 0.8813], ["O", 0.0061, 0.4664, 0.8853], ["Al", 0.639, 0.6322, 0.9266], ["Al", 0.9122, 0.4849, 0.6474], ["O", 0.338, 0.3241, 0.8211], ["O", 0.9102, 0.7144, 0.7385], ["O", 0.0554, 0.905, 0.6863], ["O", 0.2359, 0.5136, 0.5828], ["O", 0.3428, 0.6339, 0.7913], ["O", 0.4211, 0.3623, 0.9883], ["Zr", 0.6834, 0.1158, 0.8152], ["Zr", 0.4304, 0.2049, 0.8637], ["O", 0.1726, 0.0412, 0.5746], ["Al", 0.3567, 0.3758, 0.9369], ["O", 0.3827, 0.9687, 0.741], ["O", 0.4789, 0.0906, 0.8025], ["O", 0.9912, 0.2463, 0.552], ["Zr", 0.6135, 0.7314, 0.8392], ["Zr", 0.6194, 0.6094, 0.5445], ["Al", 0.4583, 0.1156, 0.742], ["O", 0.5045, 0.5575, 0.498], ["O", 0.6039, 0.2136, 0.9621], ["O", 0.8131, 0.9823, 0.8446], ["O", 0.7343, 0.7407, 0.8949], ["O", 0.2363, 0.088, 0.6638], ["O", 0.9899, 0.7256, 0.9346], ["O", 0.6424, 0.6813, 0.7113], ["O", 0.2164, 0.7794, 0.6091], ["Zr", 0.1398, 0.1306, 0.9063], ["Zr", 0.8974, 0.293, 0.7288], ["O", 0.7683, 0.7352, 0.8022], ["O", 0.9854, 0.7355, 0.8434], ["Zr", 0.1894, 0.2689, 0.7849], ["O", 0.4205, 0.183, 0.6012], ["O", 0.8927, 0.141, 0.6929], ["O", 0.2537, 0.495, 0.9494], ["Zr", 0.7395, 0.8278, 0.7427], ["O", 0.7134, 0.7172, 0.5045], ["Al", 0.6718, 0.4273, 0.7823], ["Zr", 0.1175, 0.5931, 0.9122], ["Zr", 0.9201, 0.3491, 0.8459], ["Al", 0.9097, 0.6447, 0.7957], ["O", 0.4812, 0.4526, 0.7364], ["O", 0.3704, 0.8793, 0.4746], ["O", 0.8247, 0.3474, 0.6446], ["O", 0.8256, 0.4842, 0.8056], ["O", 0.0291, 0.006, 0.5092], ["O", 0.2027, 0.1988, 0.4949], ["Zr", 0.8324, 0.3245, 0.5708], ["Zr", 0.6022, 0.6033, 0.6485], ["O", 0.2248, 0.4193, 0.7432], ["O", 0.3062, 0.0639, 0.8691], ["O", 0.0682, 0.5946, 0.7814], ["O", 0.2417, 0.5483, 0.8599], ["O", 0.5941, 0.1235, 0.8783], ["O", 0.5469, 0.711, 0.9617], ["Al", 0.7044, 0.1664, 0.9199], ["O", 0.5194, 0.0522, 0.5048], ["O", 0.7251, 0.2353, 0.514], ["O", 0.58, 0.5591, 0.8007], ["O", 0.5037, 0.3476, 0.5457], ["O", 0.8886, 0.8694, 0.9769], ["O", 0.8736, 0.3789, 0.4772], ["O", 0.2981, 0.8703, 0.8235], ["O", 0.5022, 0.8773, 0.8593], ["Al", 0.055, 0.761, 0.7173], ["O", 0.8043, 0.8758, 0.6746], ["O", 0.3238, 0.4246, 0.6595], ["O", 0.0232, 0.3489, 0.7776], ["O", 0.8797, 0.3669, 0.9844], ["O", 0.6938, 0.1987, 0.5993], ["O", 0.1387, 0.6351, 0.6906], ["O", 0.5366, 0.7981, 0.7784], ["Al", 0.262, 0.1414, 0.6091], ["O", 0.8201, 0.6146, 0.6497], ["Zr", 0.8946, 0.851, 0.8935], ["Zr", 0.2762, 0.6265, 0.635], ["Al", 0.9141, 0.9828, 0.6965], ["O", 0.7695, 0.0301, 0.9419], ["O", 0.2113, 0.7571, 0.8908], ["Al", 0.4391, 0.9221, 0.7989], ["O", 0.1141, 0.6259, 0.9856], ["O", 0.8566, 0.1896, 0.7932], ["O", 0.7179, 0.5159, 0.9517], ["O", 0.9446, 0.8132, 0.5923], ["O", 0.4675, 0.5825, 0.5968], ["O", 0.1198, 0.0994, 0.7645], ["O", 0.2141, 0.287, 0.5846], ["Al", 0.8203, 0.7669, 0.6264], ["Zr", 0.3338, 0.8912, 0.8928], ["O", 0.4612, 0.3817, 0.8915], ["Zr", 0.1037, 0.8592, 0.5641], ["Zr", 0.3839, 0.3887, 0.5945], ["O", 0.7298, 0.3623, 0.7295], ["O", 0.3826, 0.8685, 0.9778], ["O", 0.5593, 0.1663, 0.7021], ["O", 0.8703, 0.8723, 0.4711]]}, "definitions": "The barrier for holes is the channel's valence edge less the insulator's, and that for electrons is the insulator's conduction edge less the channel's. By our own rule, the glass's valence edge passes over one filled level for every 20 anions, which in oxides usually puts it 0.2 to 0.7 eV under the highest, and with nitrogen can put it further. Its conduction edge passes over up to as many empty levels that are spread over fewer than ten atoms.", "run_times": ["r²SCAN and HSE06 on the channel's crystal in our DFT code (8 atoms): 26 s on 16 vCPUs (Intel Xeon).", "melt, quench and vibrations of the glass with PET-MAD, 6 runs (112 atoms): 2,454 to 3,212 s each on 4 vCPUs (AMD EPYC).", "r²SCAN relaxation of the glass in our DFT code, 6 runs (112 atoms): 98 to 473 s each on 16 vCPUs (AMD EPYC, Intel Xeon).", "levels of the glass in our DFT code, once with HSE06 and twice with dielectric-dependent PBE0, 6 runs (112 atoms): 279 to 484 s each on 16 vCPUs (AMD EPYC, Intel Xeon).", "melt and quench of the insulator on the channel with PET-MAD, 10 runs (216 atoms): 499 to 1,306 s each on 16 vCPUs (AMD EPYC, Intel Xeon).", "r²SCAN relaxation of the stack in our DFT code, 10 runs (216 atoms): 125 to 631 s each on 16 vCPUs (Intel Xeon)."]}